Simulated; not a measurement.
{"formula": "RbZnPuF6", "space_group": "Imma", "property": "magnetic ground state among collinear orders", "method": {"name": "r²SCAN", "program": "dft", "known_error": "On compounds of Ce, Yb and the actinides in our tests, it told rightly whether a magnet has a net moment or is an antiferromagnet in 29 of 41, and gave moments to 30 of 43 that have no magnetic order."}, "notes": ["The moments are spins alone, and a site's is that within a sphere whose radius is about 0.4 of its atom's shortest bond.", "The values with spin–orbit coupling rest on a further run, with no atom moved and the spins started along c. All the others leave it out. A small change in an actinide's spin doesn't show that the coupling matters little.", "A partly filled 5f shell has several states in r²SCAN, and a calculation can end in one that is up to 0.1 eV per atom above the lowest, with another gap and another ranking of the magnetic orders.", "The moments on plutonium are the spins alone, without the orbital moment, which opposes the spin and is usually as large or larger. The real moments on plutonium, and their order, may be quite different, or they may vanish. With five 5f electrons plutonium's real moment is about 1 μB at most, and with six it is zero, so a larger spin here doesn't mean a larger real moment.", "r²SCAN puts the filled 5f levels of plutonium too high and the empty ones too low, so the real gap may be much wider than r²SCAN's, as it was by 1.5 to 2 eV in our tests of three dioxides.", "With spin–orbit coupling a gap in r²SCAN is usually too narrow, so it needn't be nearer the real one than the gap without."], "caution": "Some of these results are doubtful; see the notes after them.", "structure": {"cell": {"a": 7.351, "b": 7.795, "c": 10.231}, "sites": [["Rb", "4e", 0, 0.25, 0.5822], ["Zn", "4c", 0.25, 0.25, 0.25], ["Pu", "4a", 0, 0, 0], ["F", "4e", 0, 0.25, 0.1603], ["F", "4e", 0, 0.25, 0.8787], ["F", "16j", 0.2257, 0.0637, 0.3843]], "relaxed_in": "r²SCAN", "starting_structure": "a calculated one from the Alexandria database"}, "values": {"magnetic_order": "ferromagnetic", "kind_of_order_is_decided_in_this_method": false, "net_moment_μB_per_formula_unit": 5.0, "magnetisation_T": 0.4, "site_moments_μB": {"Pu": 4.42}, "with_spin_orbit": {"sizes_of_spin_moments_μB": {"Pu": 4.27}, "net_spin_moment_μB_per_formula_unit": 4.86}, "without_it_on_the_same_k_points": {"sizes_of_spin_moments_μB": {"Pu": 4.42}, "net_spin_moment_μB_per_formula_unit": 5.0}, "list_of_orders": [{"order": "spins opposed in none of the Pu–Pu pairs at 3.90 Å and all at 6.30 Å", "energy_meV_per_magnetic_atom": -0.1}, {"order": "spins opposed in none of the Pu–Pu pairs at 3.90 Å and half at 6.30 Å", "energy_meV_per_magnetic_atom": -0.1}, {"order": "parallel spins", "energy_meV_per_magnetic_atom": 0}, {"order": "spins opposed in half of the Pu–Pu pairs at 3.90 Å and half at 6.30 Å", "energy_meV_per_magnetic_atom": 0.8}, {"order": "spins opposed in all of the Pu–Pu pairs at 3.90 Å and none at 6.30 Å", "energy_meV_per_magnetic_atom": 1.6}]}, "ground_state": {"method": "r²SCAN", "program": "dft", "energy_above_hull_meV_per_atom": 83}, "notes_on_the_results": {"notes": ["By their coarse meshes of k-points, the list's energies can be several meV off.", "The magnetic order is undecided, since the lowest states are too close to rank with confidence. One of them has opposed spins and no net moment, and the values are for another.", "This is the lowest state found from eight collinear starts. The list's distances and energies, per Pu, are from rougher runs with fewer k-points, on the structure relaxed from parallel spins. With the full k-points, and relaxed only where that promised a gain, the best other state lies within 0.1 meV per Pu of it. The list leaves out further states, from +1.6 up."]}}